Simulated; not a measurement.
{"material": "amorphous Al₄₇Si₂₄Y₁₉Ti₁₀ oxide", "family": "silicate glasses and oxynitrides", "design": {"base": "Al", "second": "Si", "second_percent": 24, "third": "Y", "third_percent": 19, "fourth": "Ti", "fourth_percent": 10, "nitrogen": 0}, "nominal_atomic_percent": {"Al": 17.6, "O": 62.55, "Si": 8.99, "Ti": 3.75, "Y": 7.12}, "method": "The learned potential PET-MAD-S 1.6 cooled 6 melts of about 100 atoms (starting temperature 3600 to 4000 K) at 78 to 89 K/ps, with its pressure corrected to DFT's, to 45% of their starting temperature, and then to 300 K in a few ps. r²SCAN+rVV10 then relaxed each glass's atoms and volume at 0 K. Springs kept the hot anions from pairing. So fast a quench leaves more disorder than a real glass has, and the composition may really crystallise or unmix. VASP then calculated the cells in r²SCAN+rVV10 at one k-point, without spin. A cell counts as relaxed if no force is over 0.15 eV/Å. A learned potential proposes how the ions follow a strain or a field, and directions in which it slides are pinned. That can leave one cell's modulus a fifth too high. The moduli are Voigt's averages, an upper bound. Neighbours are counted within 1.32 times the cation's usual distance to its three nearest anions, and their means are over the cations. The mean bond length averages each kind of bond's median. The formation energy is from the elements' crystals and molecules, whose runs had their own cutoff and k-meshes, with no correction. The electrons' responses are plain r²SCAN's. The spectrum is of independent electrons on a finer mesh, with the empty bands raised by HSE06's shift. Tauc's line is fitted where α is 30,000 to 100,000 per cm, and no gap is given where it ends well below the cells' lowest transitions. The index is at 633 nm, from ε∞ in a finite field, with that spectrum's dispersion.", "check_against_measurements": {"summary": "Against measurements on dense films and bulk glasses of oxides and oxynitrides, this method's mean error, and its root-mean-square error in a change, were: density 1% low and 5% (45 cases); Young's modulus 18% low and 21% (29 cases); index 1% high and 3% (34 cases); dielectric constant κ 3% low and 37% (76 cases); Tauc gap 13% low and 23% (31 cases, and 1 with no value). Over amorphous materials of all sorts, they were 1% high and 2% for 50 bond lengths, and 1% high and 13% for 53 coordination numbers. No formation energy or thermal conductivity was compared.", "properties": {"density": {"bar": "met", "least_change_taken_as_resolved": "12%"}, "Young's modulus": {"bar": "missed, with an error in a change of 21% (23% among films), against a bar of 11% and 64% for predicting no change", "least_change_taken_as_resolved": "26%"}, "refractive index": {"bar": "missed, with an error in a change of 4.1% among films, against a bar of 3.5% and 19% for predicting no change", "least_change_taken_as_resolved": "7%"}, "dielectric constant κ": {"bar": "missed, with an error in a change of 37% (45% among films), against a bar of 15% and 90% for predicting no change", "least_change_taken_as_resolved": "45%"}, "Tauc gap": {"bar": "missed, with an error in a change of 23%, against a bar of 9% and 39% for predicting no change", "least_change_taken_as_resolved": "26%"}, "mean bond length": {"bar": "missed, with an error in a change of 2.7% among films, against a bar of 2% and 22% for predicting no change", "least_change_taken_as_resolved": "4%"}, "mean coordination number": {"bar": "missed, with an error in a change of 13% (15% among films), against a bar of 10% and 69% for predicting no change", "least_change_taken_as_resolved": "17%"}}}, "density_g_per_cm3": {"mean": 3.424, "standard_error": 0.044, "cells": 6}, "youngs_modulus_gpa": {"mean": 107.993, "standard_error": 3.329, "cells": 6}, "refractive_index": {"mean": 1.748, "standard_error": 0.013, "cells": 4}, "static_dielectric_constant": {"mean": 9.369, "standard_error": 0.43, "cells": 4}, "tauc_gap_ev": {"mean": 4.811, "standard_error": 0.211, "cells": 4}, "mean_coordination": {"mean": 4.835, "standard_error": 0.062, "cells": 6}, "mean_bond_length_angstrom": {"mean": 1.912, "standard_error": 0.01, "cells": 6}, "formation_energy_ev_per_atom": {"mean": -3.285, "standard_error": 0.005, "cells": 6}, "reuss_lower_bound_on_youngs_modulus_gpa": 97.4, "neighbours": {"Al": {"O": {"number": 4.438, "median_distance_angstrom": 1.79}}, "O": {"Al": {"number": 1.246, "median_distance_angstrom": 1.79}, "Si": {"number": 0.583, "median_distance_angstrom": 1.631}, "Ti": {"number": 0.294, "median_distance_angstrom": 1.881}, "Y": {"number": 0.773, "median_distance_angstrom": 2.331}}, "Si": {"O": {"number": 4.037, "median_distance_angstrom": 1.631}}, "Ti": {"O": {"number": 5.0, "median_distance_angstrom": 1.881}}, "Y": {"O": {"number": 6.721, "median_distance_angstrom": 2.331}}}, "spectrum": {"note": "Near and below the gap it includes the defect states that so fast a quench leaves.", "photon_energy_ev": [3.8, 4.3, 4.8, 5.3, 5.8, 6.3, 6.8, 7.3, 7.8], "epsilon_2": [0.0, 0.002, 0.042, 0.166, 0.58, 0.879, 0.946, 1.07, 1.349]}, "notes_on_the_results": {"remarks": ["HSE06's highest filled and lowest empty levels at Γ, which may be a defect's, lie 4.64, 4.43, 5.24, 4.41 eV apart in the cells. It puts the six levels on each side of the gap 1.32 eV further apart, on average, than r²SCAN does.", "Tauc's line is fitted to the cells' mean r²SCAN spectrum of independent electrons, raised by that much, where α is 30,000 to 100,000 cm⁻¹. α first reaches 10,000 cm⁻¹ at 5.15 eV and 100,000 cm⁻¹ at 5.90 eV.", "The cells' own indices are 1.752, 1.741, 1.718, 1.779, and those cells' mean density is 3.420 g/cm³."]}, "run_times": ["melt and quench on the learned potential PET-MAD-S 1.6 (with VASP's single points, to correct its pressure), 6 runs (99 to 101 atoms): 5,251 to 7,307 s each on 4 vCPUs (AMD EPYC).", "r²SCAN+rVV10 relaxation in VASP, 6 runs (99 to 101 atoms): 354 to 917 s each on 16 vCPUs (AMD EPYC, Intel Xeon).", "r²SCAN response to a field in VASP, 4 runs (99 to 101 atoms): 1,406 to 2,520 s each on 16 vCPUs (AMD EPYC).", "r²SCAN+rVV10 force constants in VASP, 4 runs (99 to 101 atoms): 640 to 948 s each on 16 vCPUs (AMD EPYC, Intel Xeon).", "r²SCAN+rVV10 elastic constants in VASP, 6 runs (99 to 101 atoms): 921 to 1,414 s each on 16 vCPUs (AMD EPYC).", "HSE06 levels in VASP, 4 runs (99 to 101 atoms): 162 to 415 s each on 16 vCPUs (AMD EPYC, Intel Xeon).", "r²SCAN optical spectrum in VASP, 4 runs (99 to 101 atoms): 536 to 1,334 s each on 16 vCPUs (AMD EPYC, Intel Xeon)."]}